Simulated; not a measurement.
{"reaction": "[NiCl₂(H₂O)₄]⁺ + e⁻ ⇌ [NiCl₂(H₂O)₄]", "what": "Reduction of Ni(III) with 2 × chloride, at a net charge of +1, to Ni(II), with no proton", "ligand": {"name": "chloride", "as_a_neutral_molecule": "HCl", "SMILES_without_its_movable_protons,_and_with_its_donors_numbered": "[Cl-:1]"}, "about": "An equilibrium in water at 25 °C and infinite dilution, of the sort that decides what wet etches, cleans and polishes dissolve and keep in solution. A complex here has one central atom, and is given in its lowest form found, with whatever number of bound waters that has. Ions and ligands are crossed to fill series, so many of these species would really precipitate, polymerise or react further, or form too slowly to be seen, and none of that is considered.", "series": ["Reduction of M(III) with 2 × chloride, at a net charge of +1, to M(II), with no proton", "Reduction of Ni(III) with 2 × L, at a net charge of +1, to Ni(II), with no proton", "Reduction of Ni(III) with n × chloride, at a net charge of +3 − n, to Ni(II), with no proton", "Reduction of Ni(III) with 2 × chloride, at a net charge of q, to Ni(II), with no proton"], "method": {"solvent": "There are two models of the water, both inside a continuum. The fuller one gives each solute 12 explicit outer waters, beyond any that are bound to its centre. The other has no outer waters. The continuum has no hydrogen bonds, and hydrates small or highly charged ions too weakly, so without outer waters a reaction that neutralises charge is often too favourable by many powers of ten.", "structures": "The learned potential OrbMol-v2, with a cheap continuum and corrections from DFT, searched the number of bound waters, the donors, the protons' places, the shape and the conformation. The lowest forms were then relaxed in B3LYP-D4 by PySCF, in C-PCM water with SMD's radii, with def2-SVP on H to F, def2-TZVP on heavier atoms (less the main groups' f functions), and diffuse functions on N, chalcogens and halogens. They were ranked by their free energy in ωB97M-V, the main method, less 8 kJ/mol for each bound water, which is our estimate of its gain from outer waters. The lowest was given outer waters, as were any close second and any likely form with one or two more bound waters, which may last only among outer ones. The lowest of those was then taken, by that method and the potential's vibrations, or by DFT's own where those were in doubt. It's used in every method. The model with no outer waters uses the form from which that cluster was begun, which needn't be its own lowest. Except under its clusters, a species is described below as it is with no outer waters.", "outer_waters": "The learned potential searched about 250 arrangements of the outer waters on that form, and B3LYP-D4 relaxed the whole of the likeliest cluster in which the solute keeps its protons and ligands. Its vibrations are from one-sided differences of DFT's forces, less the potential's estimate of their anharmonic error. A solute X has the chemical potential of X(H₂O)₁₂, less that of (H₂O)₁₂ at a twelfth of the liquid's concentration. One minimum so stands for the liquid's many arrangements. Bound waters may come off as it relaxes, which leaves more than 12 outer ones, and those further ones are subtracted at water's own chemical potential. The solute's conformation isn't searched again among the waters, so it may keep an inner hydrogen bond that they would really open. A free ligand, or an ion with only water's ligands, usually has the mean of two or three independent searches. Any CCSD(T) value with outer waters is ωB97M-V's, plus what CCSD(T) changes in the reaction without them, in which each proton is for this counted as H₃O⁺ less H₂O. There is none if a species has another form among the waters.", "free_energies": "All methods share the terms for nuclear motion: a rigid rotor with B3LYP-D4's unscaled harmonic vibrations, from differences of its forces, with Grimme's free-rotor entropy for modes under about 100 cm⁻¹. Small imaginary wavenumbers, which waters' nearly free turns often give, count as real. The terms include the spin's multiplicity and the symmetry number, which for a complex and its clusters is that of its donors on the nearest ideal polyhedron, halved if it's chiral and its ligand isn't. A linear complex has the whole molecule's, if that is larger. Other forms, conformers and orbital degeneracy aren't counted. Solutes are at 1 mol/L, and water is the pure liquid.", "energies": "Final energies are single points by PySCF, in the def2-TZVPD basis with density fitting, in SMD's continuum of water at 25 °C, with SMD18's radii for Br and I and at least 2 Å for each metal. Elements past Kr have def2's scalar-relativistic core potentials, and there is no other relativity, no spin–orbit coupling and no counterpoise correction. The second continuum is C-PCM, with 1.2 times the van der Waals radii (1.32 Å for H, and at least 2.4 Å for metals) and no surface tensions. The values in a vacuum are on the same structures. There most ions with two or more negative charges don't bind their last electrons, which only the basis holds in. Open shells are unrestricted. Several fillings of the centre's open shell were tried where its levels lie close. ", "water": "With outer waters, a water molecule's chemical potential is the step from (H₂O)₁₂ to (H₂O)₁₃, by the means of about 16 searches of each. Without them, it's that of one molecule in the continuum, at 55.34 mol/L.", "protons": "With outer waters, the proton's chemical potential is calculated, as the step from (H₂O)₁₂ to H⁺(H₂O)₁₂. Without them it isn't calculated: its hydration free energy is −1112.5 kJ/mol, which Tissandier and colleagues derived from measurements (as given by Kelly, Cramer and Truhlar, J. Phys. Chem. B 111, 408).", "electrons": "The electron is at the standard hydrogen electrode, with H₂ gas at 1 bar calculated in the same method.", "properties": "Charges, spins and Wiberg's bond orders are of ωB97M-V's orbitals in SMD, in intrinsic atomic orbitals that are built on the free atoms' Hartree–Fock orbitals. The frontier levels are that calculation's too, where the lowest empty one is often a diffuse state, and the dipole is about the centre of mass.", "tests": "Of 464 species that were searched again with twice the starts, 13 came out over 14 kJ/mol lower with outer waters, which is 2.5 powers of ten in a constant, and 13 as much higher. The largest fall was 25 kJ/mol. Of 925 searches of outer waters on ions that had several, 1 ended over 25 kJ/mol above their middle one, or the lower of two. Such a stray is left out, but wouldn't be noticed in a complex with a ligand, which nearly always has only one. In 189 reactions with no outer waters, ωB97M-V/def2-QZVPPD was 2.9 kJ/mol from the main method on average (4.2% of their free energies' mean size). In 189 reactions with no outer waters, ωB97M-V by Psi4 was 0.9 kJ/mol from the main method on average (1.3% of their free energies' mean size).", "runs": "The runs below include those on rival forms, whose warnings needn't apply to the forms that are used."}, "doubts": ["Some of these results are doubtful; see the notes after them."], "results": [{"model": "with 12 outer waters", "equation": "[NiCl₂(H₂O)₄]⁺ + e⁻ ⇌ [NiCl₂(H₂O)₄]", "known_error": "Against 76 potentials that were measured, or follow from measured constants, ωB97M-V's values with 12 outer waters were 0.20 V off on average (34% of their mean size), with a mean error of +0.12. The other methods' average misses were: PBE0-D3(BJ) 0.19, r²SCAN-D4 0.31, CCSD(T) 0.08 (on 12). Between like-charged cases that differ only in the ion or the ligand, the 104 changes were off by 35% of their measured mean size, and 96% of the 83 of 0.2 V or more had the right sign. Within one oxidation state, the 46 changes were off by 14% of their measured mean size, and 100% of the 35 of 0.2 V or more had the right sign. The check of ωB97M-V, whose marks were 0.3 V, 50% and 85%, was passed. For the 4 with this case's charges, the mean error was +0.19. For the 6 with this ligand, the mean error was +0.02, with a standard deviation of 0.19. Too few have this ion to give an error for those.", "scatter": "Independent searches of one solute's outer waters scatter by about 6 kJ/mol, which here is a standard deviation of about 0.08 in the value.", "standard potential against the hydrogen electrode, in V": {"ωB97M-V": 2.46, "PBE0-D3(BJ)": 2.39, "r²SCAN-D4": 1.72}, "agreement": "The 3 methods agree in sign, and span 0.74, or 30% of ωB97M-V's value. They share the structures and the model of the water, whose errors aren't in that spread."}, {"model": "with no outer waters", "equation": "[NiCl₂(H₂O)₄]⁺ + e⁻ ⇌ [NiCl₂(H₂O)₄]", "known_error": "Against 76 potentials that were measured, or follow from measured constants, ωB97M-V's values with no outer waters were 0.47 V off on average (83% of their mean size), with a mean error of +0.43. The other methods' average misses were: PBE0-D3(BJ) 0.36, r²SCAN-D4 0.27, LC-ωPBE-D3(BJ) 0.44, CCSD(T) 0.29 (on 12). Between like-charged cases that differ only in the ion or the ligand, the 104 changes were off by 29% of their measured mean size, and 99% of the 83 of 0.2 V or more had the right sign. Within one oxidation state, the 46 changes were off by 18% of their measured mean size, and 100% of the 35 of 0.2 V or more had the right sign. The check of ωB97M-V, whose marks were 0.3 V, 50% and 85%, was missed. For the 4 with this case's charges, the mean error was +0.48. For the 6 with this ligand, the mean error was +0.51, with a standard deviation of 0.38. Too few have this ion to give an error for those.", "standard potential against the hydrogen electrode, in V": {"ωB97M-V": 2.33, "PBE0-D3(BJ)": 2.05, "r²SCAN-D4": 1.95, "LC-ωPBE-D3(BJ)": 2.19}, "agreement": "The 4 methods agree in sign, and span 0.38, or 16% of ωB97M-V's value. They share the structures and the model of the water, whose errors aren't in that spread.", "in_another_continuum": {"ωB97M-V in C-PCM": 2.57}}], "notes_on_the_results": {"doubts": ["[NiCl₂(H₂O)₄]⁺: Its ⟨S²⟩ is 1.71 in ωB97M-V, against a pure state's 0.75."]}, "run_times": ["a search by a learned potential (OrbMol-v2, with a cheap continuum), with single points and forces by B3LYP-D4 in C-PCM water in PySCF, 3 runs (15 to 18 atoms): 190 to 367 s each on 8 vCPUs (AMD EPYC, Intel Xeon).", "relaxation of the likeliest forms by B3LYP-D4 in C-PCM water, in PySCF, 3 runs (15 to 18 atoms): 345 to 1,295 s each on 8 vCPUs (AMD EPYC, Intel Xeon).", "a search by a learned potential (OrbMol-v2, with a cheap continuum), with single points by B3LYP-D4 in C-PCM water in PySCF, 2 runs (3 to 15 atoms): 18 to 133 s each on 8 vCPUs (AMD EPYC).", "relaxation of the likeliest forms by B3LYP-D4 in C-PCM water, in PySCF (3 atoms): 17 s on 4 vCPUs (AMD EPYC).", "vibrations by B3LYP-D4 in C-PCM water, in PySCF, 2 runs (2 to 3 atoms): 5 to 7 s each on 4 vCPUs (AMD EPYC).", "def2-TZVPD single points in PySCF, in four functionals in SMD water, and in ωB97M-V also in C-PCM and a vacuum, 11 runs (2 to 15 atoms): 5 to 1,064 s each on 4 vCPUs (AMD EPYC, Intel Xeon).", "vibrations by B3LYP-D4 in C-PCM water, in PySCF, 4 runs (12 to 15 atoms): 124 to 260 s each on 16 vCPUs (AMD EPYC, Intel Xeon).", "a search of outer waters by a learned potential (OrbMol-v2, with a cheap continuum), 2 runs (51 atoms): 750 to 785 s each on 32 vCPUs (AMD EPYC).", "relaxation with outer waters by B3LYP-D4 in C-PCM water, in PySCF, 2 runs (51 atoms): 1,170 to 1,440 s each on 16 vCPUs (AMD EPYC).", "vibrations with outer waters by B3LYP-D4 in C-PCM water, in PySCF, 6 runs (51 atoms): 1,611 to 2,164 s each on 32 vCPUs (AMD EPYC, Intel Xeon).", "def2-TZVPD single points in PySCF, in three functionals in SMD water, 2 runs (51 atoms): 1,435 to 1,760 s each on 16 vCPUs (AMD EPYC, Intel Xeon).", "relaxation by B3LYP-D4 in C-PCM water, in PySCF (2 atoms): 17 s on 4 vCPUs (AMD EPYC)."]}